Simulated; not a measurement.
{"title": "Selective deposition: H₂ [hydrogen] on what MoO₂Br₂ [dibromodioxomolybdenum] leaves on amorphous WO₃ with 4.1 OH per nm² (a model of tungsten's native oxide)", "notation": "A star marks what is bound to the surface. ·H marks a molecule or ligand that has taken up a hydrogen. ·H₂ marks one that has taken up two. Where an atom is called the face's, it may be the fragment's.", "series": [{"series": "Selective deposition: H₂ [hydrogen] on what MoO₂Br₂ [dibromodioxomolybdenum] leaves on each surface", "what_changes": "the surface"}, {"series": "Selective deposition: H₂ [hydrogen] on what each precursor leaves on amorphous WO₃ with 4.1 OH per nm² (a model of tungsten's native oxide)", "what_changes": "the precursor"}, {"series": "Selective deposition: each co-reactant on what MoO₂Br₂ [dibromodioxomolybdenum] leaves on amorphous WO₃ with 4.1 OH per nm² (a model of tungsten's native oxide)", "what_changes": "the co-reactant"}], "method": {"slab": "The slab is a free film of fixed area, which a learned potential quenched from the melt, gave three split water molecules on top, and annealed. r²SCAN+rVV10 then relaxed it, and found no lower form in three anneals of 2 ps from 700 K. Its lower part is held, and its back is bare. It carries the product of the fastest first reaction that was found, O–H* + MoO₂Br₂ → O–MoO₂Br* + HBr. For this record DFT relaxed all but the 41 held atoms of the slab's 108 (MoW₂₄H₅O₇₇Br), in a periodic cell of 13.00 by 13.00 Å at 120° (1.46 nm²) that is 30 Å high.", "dft": "Plane-wave PAW DFT, with a cutoff of 540 eV (around which the plane waves fade out), the Γ point alone, Gaussian smearing of 0.01 eV and a dipole correction. Each gas is one molecule in a box, at the same cutoff. Structures were converged on r²SCAN+rVV10's own forces, to 0.03 eV/Å unless a doubt says otherwise, by our optimiser, in which a learned potential only chooses the next point. Each energy is then a single point with a search for lower electronic states, magnetic ones included. The values in HSE06-D3(BJ), optB88-vdW, rev-vdW-DF2 and ωB97M-V are such single points on r²SCAN+rVV10's structures, and not those methods' own minima or saddles. ωB97M-V was run only where r²SCAN+rVV10 gives the slab a gap of over 1.2 eV in all the states concerned.", "search_for_poses": "The bound state is the lowest unreacted one that the searches for reactions met, so only places near the reacting sites were tried.", "search_for_reactions": "The sorts of reaction were chosen by rule, from the molecule's groups and the face's sites. Each was searched with the potential PET-MAD (PET-MAD-S 1.6, learned from r²SCAN without spin), with D3(BJ) added, from many docked starts at a few sites of each kind, by climbing from half-made bonds and by driving them. A second search with a learned potential proposed further paths. DFT followed the likeliest paths of the likeliest sorts, going by their tops and by how firmly their products are held. A product is its own path's, where one was joined, and a lower one may lie at another site. A saddle has a negative curvature in DFT, and was followed down on both sides. No barrier was searched for between the gas, the bound state and a path's own start. A lower path, or another reaction altogether, may exist.", "warnings": "The optimiser's points go through the program's interface for dynamics, which can warn of a trajectory's energy whenever the search jumps to an unrelated structure. A real change of electronic state at a given structure shows against its single point, and is then listed as a doubt.", "states": "All of these are r²SCAN+rVV10's, unless a key names another method. An atom's number is its place in the cell, and a bonded neighbour is any atom within about 1.3 times the sum of the covalent radii, which at a saddle can be a mere contact. Energies count from the surface before the step, with any arriving gas far away. An imaginary wavenumber is from DFT's curvature along a direction that the optimiser's model gave, so its size is a lower limit. Atoms' moments are Hirshfeld's. A slab's gap and edges are those of the whole thin slab at its k-points, surface states and underside included, so they aren't the material's own. Where a molecule has no bound empty level, its LUMO is a state of its box. The dipole is the whole cell's, and is positive where its positive end is on top. Lists of vibrations hold the other atoms still, and so can give a smaller imaginary one. Positions are those of the molecule and the atoms that hold it, with the vacuum along +z."}, "known_errors": ["This method's transition states missed our check against measurements: r²SCAN+rVV10 put 18 of 19, mostly of small molecules on silicon and metals, lower against the gas than experiments do, and was off by 0.38 eV on average (76% of their mean size, or 3.7 decades in a rate at 250 °C), and rev-vdW-DF2 by 0.30 eV (59%). A second check judged r²SCAN+rVV10's mean errors by pass marks that we fixed beforehand. Its measurements are mostly of small molecules, and its desorptions mostly of weakly bound ones, near 200 K. The 55 free-energy barriers to desorption from metals were 22% off, mostly too high, which passes, but is no better than guessing one value for all (rev-vdW-DF2 was 30% off, mostly too low, and misses). Without Au and Ag r²SCAN+rVV10's error is 32%, which would miss. The 31 on bare oxides and graphite were 18% off, which passes (rev-vdW-DF2 was 29% off, and misses). The 20 prefactors of desorption were 1.5 decades off, mostly too high, which only just passes, but is no better than guessing one value for all. The 16 free-energy barriers to a first reaction on metals were 26% off, mostly too low, which misses (rev-vdW-DF2 was 26% off, mostly too low, and misses). The 14 free-energy barriers to a layer's decomposition on metals were 51% off, mostly too high, which misses, and is no better than guessing one value for all (rev-vdW-DF2 was 50% off, and misses). The worst was four times too high, in a perfect layer that left its fragments no free site, and 3 more layers gave no value. The 10 chances that a precursor reacts at a collision were 4.2 decades off, too high in 8, which misses, and is no better than guessing one value for all (rev-vdW-DF2 was 4.0 decades off, too high in 8, and misses). About half of those references are our estimates from the dose that saturates a face, whereas the calculation is for its best site. The 12 chances that H₂ or CH₄ reacts at a collision with a metal were 1.6 decades off, too high in 12, which passes (rev-vdW-DF2 was 1.0 decades off, too high in 10, and passes). The 43 full layers' densities were 27% off, which misses. On metals the outcome was right for 42 of 43 molecules that react on heating, and 18 of 27 that leave whole, which misses. Another 5 of its slowest cases hadn't ended. No rate was checked for a precursor of Mo, Ru or Hf, on a native oxide, or for any precursor on a layer.", "In r²SCAN+rVV10, 39 bound states moved by 0.02 eV on average (1% of the binding), and by 0.2 eV at most. The tops of 34 fastest reactions moved by 0.11 eV (11% of the barrier): four were lower by 0.1 to 0.5 eV, and three were higher, the worst by 0.8 and 1.2 eV. Once a slower reaction's top fell by 0.5 eV, which made it the fastest. Both searches share their potentials and their rules for sites, so they can miss the same path.", "Outside the rates, energies are electronic ones, extrapolated to no smearing, with no zero-point, thermal or entropy terms and no spin–orbit coupling. They hold for this slab and coverage, and the slab's size wasn't varied for this case.", "The face is one ideal slab, without steps, defects or impurities other than any that its description names, and it carries one such molecule in each cell.", "These are calculated steps on ideal slabs, and no forecast of whether or where a film grows, even where the methods agree. A rule that we built on such steps called 22 of 50 published cases of selective deposition rightly (44%), where always saying “no selectivity” gets 25."], "doubts": ["This is one patch of 1.5 nm² of one glass, whose sites differ from each other and from other patches'. All of its W is W(VI), where a real native oxide has lower oxides and the metal beneath it, which can take or give electrons.", "Some of these results are doubtful; see the notes after them."], "binding": {"value": {"quantity": "adsorption energy, which is negative where it binds. With its sign turned it's the barrier to desorption, if none lies in the way of adsorption", "eV": {"r²SCAN+rVV10": -0.1, "HSE06-D3(BJ)": -0.15, "optB88-vdW": -0.14, "rev-vdW-DF2": -0.11, "ωB97M-V": -0.12}, "agreement": "The slab's 5 methods with dispersion agree on the sign, and span 0.05 eV, or 50% of r²SCAN+rVV10's value."}, "held_by": "no bond or hydrogen bond, going by distances", "shortest_distances_Å": {"its H to the face's O": 2.72}, "states": {"the surface alone": {"bonded_neighbours_Å": {"O8": "W73 1.82, W69 2.08", "H99": "O4 0.97"}, "bader_charges_e": {"O8": -1.09, "H99": 0.61}, "gap_eV": {"r²SCAN+rVV10": 2.38, "HSE06-D3(BJ)": 3.18}, "band_edges_from_the_vacuum_eV": {"r²SCAN+rVV10": {"highest_filled": -8.07, "lowest_empty": -5.69}, "HSE06-D3(BJ)": {"highest_filled": -8.66, "lowest_empty": -5.47}}, "dipole_e_Å": 0.09}, "the free molecule": {"bonded_neighbours_Å": {"H109": "H110 0.74", "H110": "H109 0.74"}, "bader_charges_e": {"H109": 0.0, "H110": 0.0}, "homo_lumo_gap_eV": {"r²SCAN+rVV10": 10.91, "HSE06-D3(BJ)": 11.49}}, "the bound molecule": {"bonded_neighbours_Å": {"O8": "W73 1.81, W69 2.08", "H99": "O4 0.97", "H109": "H110 0.75", "H110": "H109 0.75"}, "bader_charges_e": {"O8": -1.09, "H99": 0.61, "H109": 0.0, "H110": 0.01, "sum over the atoms from the gas": 0.01}, "gap_eV": {"r²SCAN+rVV10": 2.39, "HSE06-D3(BJ)": 3.18}, "dipole_e_Å": 0.1}}, "vibrations": {"method": "r²SCAN+rVV10, harmonic, with imaginary wavenumbers written as negative", "moving_atoms": "H2", "zero_point_energy_less_the_reactants_eV": 0.05, "wavenumbers_per_cm": [4371, 309, 217, 179, 124, 57]}, "positions_Å": "O4 12.44 7.18 14.85; O8 9.67 5.41 14.61; W69 8.75 6.79 13.37; W73 10.17 3.67 14.68; H99 11.62 6.77 15.13; H109 10.15 6.36 17.11; H110 10.40 7.05 17.25"}, "notes_on_the_binding": ["HSE06-D3(BJ)'s values are less sure, since the program warned of the surface alone and the bound molecule (dispersion reference change)."], "reactions": [{"sort": "transfer of its hydrogen to the fragment's Br", "equation": "MoO₂Br* + H₂ → MoHO₂* + HBr", "reacting_bonds": {"where_the_path's_search_began": "at the grafted Mo, with the molecule's hydrogen going straight to the Br", "bonds_to_form": ["H110–Br108", "Mo105–H109"], "bonds_to_break": ["H109–H110"], "bonds_free_to_break_or_stay": ["Mo105–Br108"]}, "outcome": "One saddle was found on the path.", "values": [{"quantity": "barrier, from the bound molecule to the highest saddle", "eV": {"r²SCAN+rVV10": 1.05, "HSE06-D3(BJ)": 1.01, "optB88-vdW": 1.14, "rev-vdW-DF2": 1.09, "ωB97M-V": 1.09}, "agreement": "The slab's 5 methods with dispersion span 0.13 eV, or 12% of r²SCAN+rVV10's value."}, {"quantity": "energy of the highest saddle, from the reactants apart", "eV": {"r²SCAN+rVV10": 0.94, "HSE06-D3(BJ)": 0.86, "optB88-vdW": 1.0, "rev-vdW-DF2": 0.98, "ωB97M-V": 0.97}, "agreement": "The slab's 5 methods with dispersion agree on the sign, and span 0.14 eV, or 15% of r²SCAN+rVV10's value."}, {"quantity": "reaction energy with all the products on the surface, from the reactants apart", "eV": {"r²SCAN+rVV10": 0.89, "HSE06-D3(BJ)": 0.73, "optB88-vdW": 0.9, "rev-vdW-DF2": 0.91, "ωB97M-V": 0.66}, "agreement": "The slab's 5 methods with dispersion agree on the sign, and span 0.25 eV, or 28% of r²SCAN+rVV10's value."}, {"quantity": "reaction energy with the by-product in the gas, from the reactants apart", "eV": {"r²SCAN+rVV10": 1.29, "HSE06-D3(BJ)": 1.17, "optB88-vdW": 1.3, "rev-vdW-DF2": 1.23, "ωB97M-V": 1.05}, "agreement": "The slab's 5 methods with dispersion agree on the sign, and span 0.25 eV, or 19% of r²SCAN+rVV10's value."}, {"quantity": "desorption energy of the by-product, which includes the surface's relaxation afterwards, with no barrier searched for", "eV": {"r²SCAN+rVV10": 0.41, "HSE06-D3(BJ)": 0.44, "optB88-vdW": 0.4, "rev-vdW-DF2": 0.33, "ωB97M-V": 0.4}, "agreement": "The slab's 5 methods with dispersion agree on the sign, and span 0.11 eV, or 27% of r²SCAN+rVV10's value."}], "notes": ["HSE06-D3(BJ)'s values are less sure, since the program warned of the surface before the step, the saddle, the path's end, the adsorbed complex and the surface after the step (dispersion reference change)."], "states": [{"state": "the path's start", "is": "a minimum", "energy_eV": -0.02, "lengths_Å": {"H110–Br108": 3.63, "Mo105–H109": 3.75, "H109–H110": 0.74, "Mo105–Br108": 2.42}}, {"state": "the saddle", "is": "a saddle", "energy_eV": 0.94, "lengths_Å": {"H110–Br108": 1.54, "Mo105–H109": 1.78, "H109–H110": 1.23, "Mo105–Br108": 3.11}, "angles_deg": {"H109–H110–Br108": 160, "Mo105–Br108–H110": 44, "H110–H109–Mo105": 96, "Br108–Mo105–H109": 61}, "imaginary_wavenumber_per_cm": 40, "bonded_neighbours_Å": {"Mo105": "O107 1.68, O106 1.70, O56 1.94, O55 2.25, H109 1.78, Br108 3.11", "Br108": "H110 1.54, Mo105 3.11", "H109": "Mo105 1.78", "H110": "Br108 1.54"}, "bader_charges_e": {"Mo105": 2.55, "Br108": -0.29, "H109": -0.3, "H110": 0.22}, "gap_eV": {"r²SCAN+rVV10": 2.55, "HSE06-D3(BJ)": 3.4}, "dipole_e_Å": 0.14}, {"state": "the path's end", "is": "a minimum", "energy_eV": 0.89, "lengths_Å": {"H110–Br108": 1.42, "Mo105–H109": 1.71, "H109–H110": 2.59, "Mo105–Br108": 3.15}, "bonded_neighbours_Å": {"Mo105": "O107 1.68, O106 1.70, O56 1.98, O55 2.26, H109 1.71, Br108 3.15", "Br108": "H110 1.42, Mo105 3.15", "H109": "Mo105 1.71", "H110": "Br108 1.42"}, "bader_charges_e": {"Mo105": 2.51, "Br108": -0.1, "H109": -0.3, "H110": 0.17}, "gap_eV": {"r²SCAN+rVV10": 2.75, "HSE06-D3(BJ)": 3.62}, "dipole_e_Å": 0.36}, {"state": "the surface after the step", "is": "a minimum", "lengths_Å": {"Mo105–H109": 1.71}, "bonded_neighbours_Å": {"Mo105": "O107 1.68, O106 1.70, O56 1.95, O55 2.24, H109 1.71", "H109": "Mo105 1.71"}, "bader_charges_e": {"Mo105": 2.51, "H109": -0.28}, "gap_eV": {"r²SCAN+rVV10": 2.83, "HSE06-D3(BJ)": 3.77}, "band_edges_from_the_vacuum_eV": {"r²SCAN+rVV10": {"highest_filled": -8.57, "lowest_empty": -5.73}, "HSE06-D3(BJ)": {"highest_filled": -9.28, "lowest_empty": -5.51}}, "dipole_e_Å": 0.06}, {"state": "the leaving gas", "is": "a molecule of HBr", "lengths_Å": {"H110–Br108": 1.42}, "bonded_neighbours_Å": {"Br108": "H110 1.42", "H110": "Br108 1.42"}, "bader_charges_e": {"Br108": -0.13, "H110": 0.13}, "homo_lumo_gap_eV": {"r²SCAN+rVV10": 6.8, "HSE06-D3(BJ)": 7.32}}], "vibrations_at_its_top": {"method": "r²SCAN+rVV10, harmonic, with imaginary wavenumbers written as negative", "moving_atoms": "H2BrMoO", "zero_point_energy_less_the_reactants_eV": 0.08, "wavenumbers_per_cm": [1807, 1359, 985, 960, 843, 591, 533, 428, 259, 253, 185, 103, 53, 42, -13]}, "positions_Å": {"the saddle": "O55 11.37 1.09 17.18; O56 10.16 3.46 16.54; Mo105 10.12 2.60 18.28; O106 8.82 1.51 18.27; O107 9.70 3.85 19.32; Br108 13.02 3.71 18.39; H109 11.25 1.93 19.47; H110 12.20 2.66 19.16", "the surface after the step": "O55 11.35 1.12 17.16; O56 10.22 3.44 16.54; Mo105 9.97 2.52 18.24; O106 8.71 1.39 18.24; O107 9.50 3.80 19.22; H109 11.12 1.98 19.39"}}, {"sort": "transfer of its hydrogen to the fragment's O", "equation": "MoO₂Br* + H₂ → MoHOBr(OH)*", "outcome": "DFT joined no sound path from the reactants to the product. A further search near the proposed top found a saddle.", "values": [{"quantity": "barrier, from the bound molecule to the highest saddle", "eV": {"r²SCAN+rVV10": 1.44, "HSE06-D3(BJ)": 1.44, "optB88-vdW": 1.56, "rev-vdW-DF2": 1.48, "ωB97M-V": 1.57}, "agreement": "The slab's 5 methods with dispersion span 0.13 eV, or 9% of r²SCAN+rVV10's value."}, {"quantity": "energy of the highest saddle, from the reactants apart", "eV": {"r²SCAN+rVV10": 1.33, "HSE06-D3(BJ)": 1.3, "optB88-vdW": 1.41, "rev-vdW-DF2": 1.37, "ωB97M-V": 1.45}, "agreement": "The slab's 5 methods with dispersion agree on the sign, and span 0.15 eV, or 11% of r²SCAN+rVV10's value."}, {"quantity": "reaction energy with all the products on the surface, from the reactants apart", "eV": {"r²SCAN+rVV10": 0.23, "HSE06-D3(BJ)": 0.06, "optB88-vdW": 0.32, "rev-vdW-DF2": 0.33, "ωB97M-V": 0.09}, "agreement": "The slab's 5 methods with dispersion agree on the sign, and span 0.27 eV, or 117% of r²SCAN+rVV10's value."}], "notes": ["HSE06-D3(BJ)'s values are less sure, since the program warned of the surface before the step, the surface after the step and the saddle (dispersion reference change)."], "states": [{"state": "the saddle", "lengths_Å": {"H110–O106": 1.25, "Mo105–H109": 1.86, "H109–H110": 1.07}, "imaginary_wavenumber_per_cm": 1556, "bonded_neighbours_Å": {"Mo105": "O107 1.66, O106 1.82, O56 1.89, O55 2.45, H109 1.86, H110 1.87, Br108 2.50", "O106": "H110 1.25, Mo105 1.82", "H109": "Mo105 1.86", "H110": "O106 1.25, Mo105 1.87"}, "bader_charges_e": {"Mo105": 2.54, "O106": -0.94, "H109": -0.29, "H110": 0.4}, "gap_eV": {"r²SCAN+rVV10": 2.0, "HSE06-D3(BJ)": 2.73}, "dipole_e_Å": 0.13}, {"state": "the surface after the step", "is": "a minimum", "energy_eV": 0.23, "lengths_Å": {"H110–O106": 0.96, "Mo105–H109": 1.69, "H109–H110": 2.36}, "bonded_neighbours_Å": {"Mo105": "O107 1.66, O106 1.90, O56 1.94, O55 2.50, H109 1.69, Br108 2.45", "O106": "H110 0.96, Mo105 1.90", "H109": "Mo105 1.69", "H110": "O106 0.96"}, "bader_charges_e": {"Mo105": 2.46, "O106": -1.08, "H109": -0.25, "H110": 0.61, "sum over the atoms from the gas": 0.36}, "gap_eV": {"r²SCAN+rVV10": 2.06, "HSE06-D3(BJ)": 2.82}, "band_edges_from_the_vacuum_eV": {"r²SCAN+rVV10": {"highest_filled": -7.6, "lowest_empty": -5.55}, "HSE06-D3(BJ)": {"highest_filled": -8.14, "lowest_empty": -5.32}}, "dipole_e_Å": 0.21}]}, {"sort": "addition of its H–H to the fragment's oxygen", "equation": "MoO₂Br* + H₂ → (MoO₂Br·H₂)*, with its H–H bond parted", "reacting_bonds": {"where_the_path's_search_began": "with its H going to an oxo ligand, and the H to an O atom bonded to one Mo", "bonds_to_form": ["H109–O106", "H110–O107"], "bonds_to_break": ["H109–H110"]}, "outcome": "One saddle was found on the path.", "doubts": ["Some of these results are doubtful; see the notes after them."], "values": [{"quantity": "barrier, from the bound molecule to the highest saddle", "eV": {"r²SCAN+rVV10": 1.8, "HSE06-D3(BJ)": 1.84, "optB88-vdW": 1.86, "rev-vdW-DF2": 1.75}, "agreement": "The slab's 4 methods with dispersion span 0.11 eV, or 6% of r²SCAN+rVV10's value."}, {"quantity": "energy of the highest saddle, from the reactants apart", "eV": {"r²SCAN+rVV10": 1.7, "HSE06-D3(BJ)": 1.69, "optB88-vdW": 1.72, "rev-vdW-DF2": 1.64}, "agreement": "The slab's 4 methods with dispersion agree on the sign, and span 0.08 eV, or 5% of r²SCAN+rVV10's value."}, {"quantity": "reaction energy with all the products on the surface, from the reactants apart", "eV": {"r²SCAN+rVV10": -0.3, "HSE06-D3(BJ)": -0.62, "optB88-vdW": 0.05, "rev-vdW-DF2": 0.04}, "agreement": "The slab's 4 methods with dispersion disagree on the sign, and span 0.67 eV, or 223% of r²SCAN+rVV10's value."}], "notes": ["HSE06-D3(BJ)'s values are less sure, since the program warned of the surface before the step, the path's start, the saddle and the path's end (dispersion reference change)."], "states": [{"state": "the saddle", "is": "a saddle", "energy_eV": 1.7, "lengths_Å": {"H109–O106": 1.32, "H110–O107": 1.25, "H109–H110": 1.05}, "angles_deg": {"H110–H109–O106": 121, "H109–H110–O107": 125}, "imaginary_wavenumber_per_cm": 1681, "bonded_neighbours_Å": {"O106": "Mo105 1.77", "O107": "H110 1.25, Mo105 1.77", "H109": "none", "H110": "O107 1.25"}, "bader_charges_e": {"O106": -0.83, "O107": -0.79, "H109": 0.15, "H110": 0.21, "sum over the atoms from the gas": 0.36}, "gap_eV": {"r²SCAN+rVV10": 0.68, "HSE06-D3(BJ)": 1.35}, "dipole_e_Å": 0.11}, {"state": "the path's end", "is": "a minimum", "energy_eV": -0.3, "lengths_Å": {"H109–O106": 0.97, "H110–O107": 0.97, "H109–H110": 2.98}, "bonded_neighbours_Å": {"O106": "H109 0.97, Mo105 1.89", "O107": "H110 0.97, Mo105 1.91", "H109": "O106 0.97", "H110": "O107 0.97"}, "bader_charges_e": {"O106": -1.08, "O107": -1.12, "H109": 0.59, "H110": 0.61, "sum over the atoms from the gas": 1.2}, "moments_muB": {"cell": 2.0, "Mo105": 1.26, "W73": 0.16, "W17": 0.15, "O107": 0.14}, "gap_eV": {"r²SCAN+rVV10": 0.24, "HSE06-D3(BJ)": 0.84}, "dipole_e_Å": 0.3}], "notes_on_the_results": {"doubts": ["A lower electronic state turned up at the path's end, and was relaxed there. The path itself was followed in a higher one.", "The total spin changes between the saddle and the path's end. The crossing between the spin states wasn't calculated, and may lie higher or slow the step."]}}], "rates": {"about": "Rates are by transition-state theory, from each named method's energies on r²SCAN+rVV10's structures, with a value for each temperature. The spread is the range of the methods' logarithms. rev-vdW-DF2 and optB88-vdW are close kin, so their agreement shows little. Gases are ideal, with their translation, rigid rotation, symmetry number and spin. Calculated vibrations are r²SCAN+rVV10's harmonic ones, of the whole molecule and of the surface's light atoms that it engages. A small imaginary one counts as real, and any under 50 cm⁻¹ is raised to that. Estimated vibrations come from a rule of ours, which turns a gas's rigid motions into soft vibrations and is fitted to calculated ones, so their prefactors are only typical ones. On 919 calculated states, most of them outside that fit, it misses the free energy's thermal part by 12% on average (about 13-fold in a rate at 280 °C), and by far more with bulky ligands, so it's shifted to match a like calculated state where there is one. Where H₂ meets a precursor's fragment, the estimate for a top or an added product is instead the median of the like calculated ones, which misses those by 7% on average. Every site is taken to cover 0.2 nm², to match the calculated one, to ignore its neighbours and to trap each molecule that strikes it while it's empty. Desorption follows from that by detailed balance. “At once” marks a constant over kT/h, about 10¹³ s⁻¹, where this theory fails and no spread is given. A reaction's rate is how fast an unreacted site is converted for good, if that were its only reaction. A product can fall back until its by-product leaves, or until a further step uses it up, which is assumed to take a second. Only the time that a site spends unreacted is counted, so a rate can exceed that step's. The rate includes the wait for a molecule, so it can't exceed the collisions, and methods that all reach that limit may still differ on the barrier. Tunnelling, other conformers and a weakly bound molecule's free gliding are left out, so the spread isn't the whole error. These are single steps on an ideal face, and not rates of growth.", "celsius": [150, 250, 350, 450], "gas_pressure_Pa": 10, "log10_collisions_with_a_site_per_second": [5.3, 5.2, 5.2, 5.1], "the_whole_molecule": {"vibrations": "calculated", "entropy_of_adsorption_J_per_mol_K_at_250_C_and_1_bar": -69, "desorption": {"log10_prefactor_per_second_at_250_C": 12.6, "arrhenius_activation_energy_eV_at_250_C": {"r²SCAN+rVV10": 0.01, "rev-vdW-DF2": 0.02, "optB88-vdW": 0.05, "HSE06-D3(BJ)": 0.06, "ωB97M-V": 0.03}, "log10_rate_constant_per_second": {"r²SCAN+rVV10": [12.4, 12.5, 12.5, 12.5], "rev-vdW-DF2": [12.3, 12.4, 12.4, 12.4], "optB88-vdW": [11.9, 12.1, 12.2, 12.2], "HSE06-D3(BJ)": [11.9, 12.0, 12.1, 12.2], "ωB97M-V": [12.2, 12.3, 12.3, 12.3], "spread": [0.5, 0.5, 0.4, 0.3]}}, "log10_share_of_sites_taken_if_it_did_not_react": {"r²SCAN+rVV10": [-7.2, -7.3, -7.3, -7.3], "rev-vdW-DF2": [-7.1, -7.2, -7.2, -7.3], "optB88-vdW": [-6.7, -6.9, -7.0, -7.0], "HSE06-D3(BJ)": [-6.6, -6.8, -6.9, -7.0], "ωB97M-V": [-7.0, -7.1, -7.2, -7.2], "spread": [0.6, 0.5, 0.4, 0.3]}}, "reactions": [{"equation": "MoO₂Br* + H₂ → MoHO₂* + HBr", "vibrations": "calculated", "over_its_transition_state_from_the_bound_molecule": {"log10_prefactor_per_second_at_250_C": 10.1, "arrhenius_activation_energy_eV_at_250_C": {"r²SCAN+rVV10": 0.98, "rev-vdW-DF2": 1.03, "optB88-vdW": 1.08, "HSE06-D3(BJ)": 0.94, "ωB97M-V": 1.02}, "log10_rate_constant_per_second": {"r²SCAN+rVV10": [-1.7, 0.6, 2.1, 3.2], "rev-vdW-DF2": [-2.2, 0.1, 1.7, 2.9], "optB88-vdW": [-2.8, -0.3, 1.3, 2.5], "HSE06-D3(BJ)": [-1.2, 1.0, 2.4, 3.5], "ωB97M-V": [-2.2, 0.2, 1.8, 2.9], "spread": [1.6, 1.3, 1.1, 1.0]}}, "log10_reverse_rate_constant_per_second": {"r²SCAN+rVV10": [11.5, 11.5, 11.5, 11.5], "rev-vdW-DF2": [11.3, 11.3, 11.3, 11.4], "optB88-vdW": [11.0, 11.1, 11.1, 11.2], "HSE06-D3(BJ)": [10.6, 10.8, 10.9, 11.0], "ωB97M-V": [8.5, 9.1, 9.5, 9.7], "spread": [3.0, 2.4, 2.0, 1.8]}, "desorption_of_its_by_product": {"log10_prefactor_per_second_at_250_C": 14.2, "arrhenius_activation_energy_eV_at_250_C": {"r²SCAN+rVV10": 0.31, "rev-vdW-DF2": 0.23, "optB88-vdW": 0.31, "HSE06-D3(BJ)": 0.35, "ωB97M-V": 0.3}, "log10_rate_constant_per_second": {"r²SCAN+rVV10": [10.5, 11.2, 11.7, 12.0], "rev-vdW-DF2": [11.4, 11.9, 12.3, 12.5], "optB88-vdW": [10.5, 11.2, 11.7, 12.0], "HSE06-D3(BJ)": [10.0, 10.8, 11.4, 11.7], "ωB97M-V": [10.6, 11.3, 11.7, 12.1], "spread": [1.4, 1.1, 0.9, 0.8]}}, "log10_chance_that_a_colliding_molecule_reacts_before_it_leaves": {"r²SCAN+rVV10": [-15.2, -12.4, -10.6, -9.4], "rev-vdW-DF2": [-14.8, -12.4, -10.7, -9.6], "optB88-vdW": [-15.3, -12.6, -10.9, -9.7], "HSE06-D3(BJ)": [-13.7, -11.3, -9.8, -8.8], "ωB97M-V": [-14.4, -12.1, -10.6, -9.4], "spread": [1.6, 1.3, 1.1, 0.9]}, "log10_rate_per_site_per_second_if_it_were_the_only_reaction": {"r²SCAN+rVV10": [-9.9, -7.2, -5.4, -4.3], "rev-vdW-DF2": [-9.5, -7.1, -5.6, -4.4], "optB88-vdW": [-10.1, -7.4, -5.8, -4.6], "HSE06-D3(BJ)": [-8.5, -6.1, -4.6, -3.6], "ωB97M-V": [-9.1, -6.9, -5.4, -4.3], "spread": [1.6, 1.3, 1.2, 1.0]}}, {"equation": "MoO₂Br* + H₂ → MoHOBr(OH)*", "note": "By r²SCAN+rVV10 at 150 °C its product mostly falls back, so its rate rests on the assumed further step, and would be higher if that is quicker.", "vibrations": "calculated and estimated", "over_its_transition_state_from_the_bound_molecule": {"log10_prefactor_per_second_at_250_C": 10.1, "log10_rate_constant_per_second": {"r²SCAN+rVV10": [-6.7, -3.5, -1.3, 0.3], "rev-vdW-DF2": [-7.2, -3.9, -1.7, 0.0], "optB88-vdW": [-8.1, -4.6, -2.2, -0.5], "HSE06-D3(BJ)": [-6.8, -3.5, -1.3, 0.2], "ωB97M-V": [-8.2, -4.7, -2.3, -0.6], "spread": [1.5, 1.2, 1.0, 0.9]}}, "log10_rate_per_site_per_second_if_it_were_the_only_reaction": {"r²SCAN+rVV10": [-15.1, -14.2, -13.6, -13.2], "rev-vdW-DF2": [-16.2, -15.1, -14.4, -13.9], "optB88-vdW": [-16.2, -15.1, -14.4, -13.9], "HSE06-D3(BJ)": [-13.5, -12.6, -12.2, -12.0], "ωB97M-V": [-15.2, -12.9, -12.5, -12.2], "spread": [2.7, 2.5, 2.2, 1.9]}}, {"equation": "MoO₂Br* + H₂ → (MoO₂Br·H₂)*, with its H–H bond parted", "vibrations": "calculated and estimated", "over_its_transition_state_from_the_bound_molecule": {"log10_prefactor_per_second_at_250_C": 10.1, "log10_rate_constant_per_second": {"r²SCAN+rVV10": [-11.0, -7.0, -4.2, -2.3], "rev-vdW-DF2": [-10.4, -6.5, -3.8, -1.9], "optB88-vdW": [-11.7, -7.5, -4.7, -2.7], "HSE06-D3(BJ)": [-11.4, -7.3, -4.5, -2.5], "spread": [1.3, 1.0, 0.9, 0.8]}}, "log10_rate_per_site_per_second_if_it_were_the_only_reaction": {"r²SCAN+rVV10": [-18.2, -14.2, -11.5, -9.8], "rev-vdW-DF2": [-17.5, -13.7, -12.1, -11.8], "optB88-vdW": [-18.4, -14.4, -12.3, -12.0], "HSE06-D3(BJ)": [-18.1, -14.1, -11.4, -9.5], "spread": [0.9, 0.7, 0.9, 2.5]}}]}, "notes_on_the_results": {"doubts": ["The fragment is taken as given. By r²SCAN+rVV10 at 250 °C and 10 Pa it forms at 10^0.5 s⁻¹ for each site.", "D3's coefficients for W switch near these structures, by a step of about 0.12 eV for each such atom, so HSE06-D3(BJ)'s values are less sure."]}, "run_times": ["r²SCAN+rVV10 relaxation, with the learned potential PET-MAD choosing the steps, 13 runs (108 to 110 atoms): 128 to 468 s each on 16 vCPUs (AMD EPYC, Intel Xeon).", "r²SCAN+rVV10 single point, with a search for lower electronic states, 20 runs (108 to 110 atoms): 99 to 906 s each on 16 vCPUs (AMD EPYC, Intel Xeon).", "r²SCAN+rVV10 relaxation of a molecule in the DFT code, with the learned potential PET-MAD choosing the steps, 2 runs (2 atoms): 13 to 20 s each on 8 vCPUs (AMD EPYC, Intel Xeon).", "r²SCAN+rVV10 single point of a molecule in the DFT code, with a search for lower electronic states, 2 runs (2 atoms): 18 to 22 s each on 8 vCPUs (AMD EPYC, Intel Xeon).", "search for the step's paths with the learned potential PET-MAD and D3(BJ), 3 runs (110 atoms): 848 to 3,549 s each on 16 vCPUs (AMD EPYC, Intel Xeon).", "first guesses at the step's saddles with the learned potential PET-MAD and D3(BJ), 3 runs (110 atoms): 447 to 731 s each on 16 vCPUs (AMD EPYC).", "searches for saddles and their ends with a learned potential, and not DFT, 9 runs (110 atoms): 3 to 110 s each on one shared H100.", "turning groups about their bonds, with no energies, 3 runs: 3 s each on 4 vCPUs (AMD EPYC).", "checks of the proposed structures with the learned potential PET-MAD and D3(BJ), 3 runs (110 atoms): 152 to 267 s each on 8 vCPUs (Intel Xeon).", "r²SCAN+rVV10 search for saddles and their ends in the DFT code, with the learned potential PET-MAD choosing the steps, 3 runs (110 atoms): 1,255 to 6,899 s each on 32 vCPUs (AMD EPYC, Intel Xeon).", "anneals by molecular dynamics, and relaxations with a learned potential, and not DFT, 3 runs (108 to 110 atoms): 49 to 78 s each on one shared H100.", "rev-vdW-DF2 single point of a molecule in the DFT code, with a search for lower electronic states, 2 runs (2 atoms): 10 to 22 s each on 8 vCPUs (AMD EPYC, Intel Xeon).", "optB88-vdW single point of a molecule in the DFT code, with a search for lower electronic states, 2 runs (2 atoms): 10 to 22 s each on 8 vCPUs (AMD EPYC, Intel Xeon).", "HSE06-D3(BJ) single point of a molecule in the DFT code, with a search for lower electronic states, 2 runs (2 atoms): 9 to 23 s each on 8 vCPUs (AMD EPYC, Intel Xeon).", "ωB97M-V single point of a molecule in the DFT code, with a search for lower electronic states, 2 runs (2 atoms): 25 to 55 s each on 8 vCPUs (AMD EPYC, Intel Xeon).", "rev-vdW-DF2 single point, with a search for lower electronic states, 3 runs (108 to 110 atoms): 49 to 72 s each on 16 vCPUs (AMD EPYC, Intel Xeon).", "optB88-vdW single point, with a search for lower electronic states, 3 runs (108 to 110 atoms): 102 to 145 s each on 16 vCPUs (AMD EPYC, Intel Xeon).", "HSE06-D3(BJ) single point, with a search for lower electronic states, 3 runs (108 to 110 atoms): 399 to 611 s each on 16 vCPUs (AMD EPYC, Intel Xeon).", "ωB97M-V single point, with a search for lower electronic states, 3 runs (108 to 110 atoms): 3,407 to 4,820 s each on 16 vCPUs (Intel Xeon).", "rev-vdW-DF2 single points on 4 structures in the DFT code, with a search for lower electronic states (110 atoms): 450 s on 16 vCPUs (Intel Xeon).", "optB88-vdW single points on 4 structures in the DFT code, with a search for lower electronic states (110 atoms): 258 s on 16 vCPUs (AMD EPYC).", "HSE06-D3(BJ) single points on 4 structures in the DFT code, with a search for lower electronic states (110 atoms): 1,603 s on 16 vCPUs (AMD EPYC).", "ωB97M-V single points on 4 structures in the DFT code, with a search for lower electronic states (110 atoms): 8,440 s on 16 vCPUs (AMD EPYC).", "search for the lowest product with the learned potential PET-MAD and D3(BJ) (110 atoms): 798 s on 16 vCPUs (AMD EPYC).", "r²SCAN+rVV10 search near a path's top in the DFT code, with the learned potential PET-MAD choosing the steps (110 atoms): 2,852 s on 16 vCPUs (Intel Xeon).", "rev-vdW-DF2 single points on 3 structures in the DFT code, with a search for lower electronic states (110 atoms): 172 s on 16 vCPUs (AMD EPYC).", "optB88-vdW single points on 3 structures in the DFT code, with a search for lower electronic states (110 atoms): 302 s on 16 vCPUs (Intel Xeon).", "HSE06-D3(BJ) single points on 3 structures in the DFT code, with a search for lower electronic states (110 atoms): 1,297 s on 16 vCPUs (AMD EPYC).", "r²SCAN+rVV10 force constants by finite differences in the DFT code, 6 runs (108 to 110 atoms): 159 to 505 s each on 16 vCPUs (AMD EPYC, Intel Xeon).", "r²SCAN+rVV10 force constants by finite differences in the DFT code, 2 runs (2 atoms): 25 to 32 s each on 8 vCPUs (AMD EPYC)."]}